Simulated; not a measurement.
{"formula": "Sr2Au2BiP", "space_group": "P-6m2", "property": "optical response and colour of a metal", "method": {"name": "r²SCAN+rVV10", "program": "dft", "known_error": "In our tests on 21 metals, its reflectance near 633 nm missed the measured one by 4 percentage points in the median, but by 19 to 28 in copper, TiN and AuAl₂, and in an earlier test by 38 in VN."}, "notes": ["The spectrum is that of independent particles, without local fields or spin–orbit coupling. The free electrons' damping isn't calculated, but taken as 0.1 eV. The transitions between bands are smeared by 0.1 eV, and their lifetimes, which would smooth peaks and dips, are left out.", "A reflectance is a flat surface's at normal incidence, and the colour is that of its mirror reflection in daylight. They and ε are means over polarisations. The film is free-standing and has that mean ε, and the sunlight is AM1.5G. The sphere is far smaller than the wavelength, and a value for a range is a mean over photon energy.", "r²SCAN+rVV10 puts the filled d bands of Au too high, so any transitions from them begin too low, in a true metal by some tenths of an eV."], "caution": "Some of these results are doubtful; see the notes after them.", "values": {"unscreened_plasma_energy_of_free_electrons_eV": null, "polarisation_of_plasmon_and_onset": "none, as they are those of the mean ε", "lowest_plasmon_eV": null, "interband_onset_eV": null, "reflectance_percent": {"450 nm": 46, "550 nm": 49, "633 nm": 46, "650 nm": 46}, "permittivity_at_633_nm": {"ε1": 15, "ε2": 17}, "interband_ε2": {"0.5 eV": 1.8, "0.75 eV": 6.6, "1 eV": 7.0, "1.25 eV": 13, "1.5 eV": 7.0, "2 eV": 17, "3 eV": 13, "5 eV": 5.5}, "colour_CIELAB": {"L*": 75, "a*": -4, "b*": 2, "C*": 4}, "sunlight_absorbed_by_an_opaque_piece_percent": 57, "daylight_through_a_10_nm_film_percent": 23, "width_of_hyperbolic_range_eV": 0.13, "absorption_of_a_small_sphere_in_water_um2_per_um3": {"400 to 700 nm": 12, "700 to 1350 nm": 2.7}, "mean_interband_ε2_from_800_to_2500_nm": 7.8}, "structure": {"cell": {"a": 4.622, "c": 8.519}, "sites": [["Sr", "2g", 0, 0, 0.2337], ["Au", "1c", "1/3", "2/3", 0], ["Au", "1f", "2/3", "1/3", 0.5], ["Bi", "1d", "1/3", "2/3", 0.5], ["P", "1e", "2/3", "1/3", 0]], "relaxed_in": "r²SCAN+rVV10", "starting_structure": "a calculated one from the Open Quantum Materials Database"}, "ground_state": {"method": "r²SCAN+rVV10", "program": "dft", "energy_above_hull_meV_per_atom": 84, "magnetic_order": "none"}, "notes_on_the_results": {"notes": ["In this method it is a semimetal, whose few free carriers depend on how the Fermi level is smeared. Their plasma energy comes out about 1.2 eV (1.5 across c and 0.1 along c), which is too rough to count as a value, and the plasmon gets none either.", "Up to 8 eV, the mean ε₂ of the transitions between bands has local peaks of 13 at 1.2 eV and 21 at 2.3 eV. It is already over 1 at 0.3 eV, the lowest energy that is looked at, so no onset is given.", "At 633 nm, depending on the polarisation, it reflects 45% across c and 48% along c, a contrast of 3 points.", "The absorption of a small sphere of it in water has no strong, clear peak between 0.5 and 5 eV, but rises to 69 μm² per μm³ by 5 eV. The sphere's plasmon needs ε₁ near −3.5 and a small ε₂.", "From 0.3 eV, the lowest energy that is looked at, to 0.43 eV the crystal is hyperbolic: ε₁ is negative for one polarisation and positive for another, and in both larger in size than ε₂. The loss matters least at 0.32 eV, where ε is −36 + 15i across c and 10 + 0.31i along c. Its upper end is set by the negative ε₁, and just beyond it ε is −4.9 + 5.3i across c.", "The remaining notes are on the crystal's structure and ground state.", "The ground state's bands, in r²SCAN+rVV10, touch or overlap only slightly, and that functional can close a real gap.", "Spin–orbit coupling takes the ground state's density of states at the Fermi level from 0.05 to 0.08 per eV per atom."]}, "run_times": {"this_property": ["r²SCAN+rVV10 single point with independent-particle optics (6 atoms, 256 k-points, 93 bands, k·p interpolation between the k-points): 30 s on 4 vCPUs (AMD EPYC)."]}}